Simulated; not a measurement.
{"formula": "AuIr2Te4", "space_group": "Fd-3m", "property": "electric field gradients and quadrupole couplings", "method": {"name": "r²SCAN+rVV10", "program": "dft", "known_error": "These runs use's own PAW data, which differ from the ground state's."}, "notes": ["The gradients are for atoms at rest. Vzz is the tensor's principal value of largest size. A coupling is the size of eQVzz/h, for the isotope's tabulated quadrupole moment Q (Stone, IAEA, INDC(NDS)-0833, 2021).", "Spin–orbit coupling is left out, which can move the gradients at and beside Au, Ir and Te. In our tests it moved some heavy elements' by next to nothing, and Bi's in Bi₂Se₃ by over half."], "caution": "Some of these results are doubtful; see the notes after them.", "structure": {"origin_choice": 2, "cell": {"a": 11.195}, "sites": [["Au", "8a", 0.125, 0.125, 0.125], ["Ir", "16d", 0.5, 0.5, 0.5], ["Te", "32e", 0.264, 0.264, 0.264]], "relaxed_in": "r²SCAN+rVV10", "starting_structure": "a guess, made by putting other elements into another crystal's structure, and relaxing or resizing it with learned potentials"}, "values": {"sites": {"Au": {"Vzz_1e21_V_per_m2": 0.0}, "Ir": {"Vzz_1e21_V_per_m2": -10.2, "asymmetry": 0.0, "Vzz_axis": "along ⟨111⟩", "isotope": "191Ir", "quadrupole_coupling_size_MHz": 201, "highest_NQR_line_MHz": 100}, "Te": {"Vzz_1e21_V_per_m2": 5.01, "asymmetry": 0.0}}}, "ground_state": {"method": "r²SCAN+rVV10", "program": "dft", "energy_above_hull_meV_per_atom": 29, "magnetic_order": "none"}, "notes_on_the_results": {"notes": ["Among the atoms of Ir, Vzz lies along 4 different directions.", "By Löwdin's projections in the DFT code, Ir's d orbitals hold 8.14 electrons, and dxy + dx²−y² − (dxz + dyz)/2 − dz² is −0.04, with z along the axis of Vzz. These counts move charge from anions to cations, so they compare only between sites with like neighbours, and to about 0.03 electron. A positive imbalance makes Vzz more positive, but uneven p orbitals, which aren't counted, often outweigh it.", "The gradient at Ir is less sure than the known error says.", "At Te, a coarser mesh of k-points may change the gradient by up to a quarter, or by 0.04 × 10²¹ V/m² where it is small.", "The remaining notes are on the crystal's structure and ground state.", "Spin–orbit coupling takes the ground state's density of states at the Fermi level from 0.48 to 0.34 per eV per atom."]}, "run_times": {"this_property": ["r²SCAN+rVV10 single point with electric field gradients (14 atoms, 8×8×8 k-mesh): 70 s on 4 vCPUs (Intel Xeon).", "r²SCAN+rVV10 single point with electric field gradients on a coarser k-mesh as a check (14 atoms, 7×7×7 k-mesh): 21 s on 4 vCPUs (Intel Xeon).", "r²SCAN+rVV10 single point (14 atoms, 7×7×7 k-mesh): 40 s on 4 vCPUs (Intel Xeon).", "Together these used 8.7 vCPU-minutes."]}}